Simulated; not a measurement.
{"formula": "C8H6FKO3", "space_group": "P2_1/c", "property": "Bader charges", "method": {"name": "r²SCAN+rVV10, with Bader's analysis of the density", "program": "our DFT code", "known_error": "In our tests on over 100 crystals, our DFT code's and VASP's mean charges of an element differed by 0.01 e in the median, and by about 0.3 e at most, in perchlorates, where our DFT code's match a calculation with all the electrons."}, "notes": ["Sites are numbered by element in the order of the structure's list, and are given only where an element's atoms differ by 0.05 e or more.", "A Bader charge is not an oxidation state: in a salt it's usually smaller, and in an alloy it also counts how the atoms share the space.", "Our own script averages the atoms' charges, and gives any maximum of the density on a bond between two like atoms of a non-metal or metalloid to those atoms.", "The remaining notes are on the crystal's structure and ground state.", "The gap in r²SCAN+rVV10 is typically 20 to 30% too narrow, by our tests."], "structure": {"cell": {"a": 17.627, "b": 6.784, "c": 6.664, "beta": 92.54}, "sites": [["K", "4e", 0.0643, 0.0147, 0.2422], ["H", "4e", 0.1973, 0.7382, 0.1444], ["H", "4e", 0.2337, 0.5312, 0.2802], ["H", "4e", 0.2491, 0.1839, 0.1575], ["H", "4e", 0.3262, 0.6894, 0.1466], ["H", "4e", 0.3802, 0.1796, 0.0261], ["H", "4e", 0.4544, 0.6957, 0.0107], ["C", "4e", 0.1132, 0.5271, 0.2276], ["C", "4e", 0.1925, 0.5784, 0.1612], ["C", "4e", 0.2796, 0.0008, 0.4114], ["C", "4e", 0.2946, 0.1027, 0.2352], ["C", "4e", 0.3367, 0.6078, 0.0114], ["C", "4e", 0.3672, 0.101, 0.1619], ["C", "4e", 0.4092, 0.6112, 0.937], ["C", "4e", 0.4233, -0.0052, 0.2662], ["O", "4e", 0.0768, 0.1081, 0.6387], ["O", "4e", 0.091, 0.6281, 0.3725], ["O", "4e", 0.2074, 0.0173, 0.4768], ["F", "4e", 0.4943, -0.0086, 0.1972]], "relaxed_in": "r²SCAN+rVV10", "starting_structure": "a measured one from the Crystallography Open Database"}, "values": {"mean_charges_e": {"K": 0.88, "H": 0.08, "C": 0.39, "O": -1.26, "F": -0.69}, "charges_of_unlike_sites_e": {"H1": 0.06, "H2": 0.05, "H3": 0.08, "H4": 0.08, "H5": 0.1, "H6": 0.1, "C1": 1.78, "C2": 0.44, "C3": 0.48, "C4": -0.03, "C5": -0.02, "C6": 0.0, "C7": 0.02, "C8": 0.46, "O1": -1.3, "O2": -1.31, "O3": -1.17}, "mean_basin_volumes_Å3": {"K": 19.9, "H": 6.2, "C": 9.4, "O": 16.7, "F": 15.2}}, "ground_state": {"method": "r²SCAN+rVV10", "program": "our DFT code", "energy_above_hull_meV_per_atom": 255, "magnetic_order": "none"}, "notes_on_the_results": {"notes": ["The remaining notes are on the crystal's structure and ground state.", "Its volume ends 5% smaller than in the measured structure from which it began. The calculation leaves out thermal and zero-point expansion."]}, "run_times": {"this_property": ["Our DFT code, r²SCAN+rVV10 single point with Bader charges (76 atoms, 60 k-points): 55 s on 16 vCPUs (AMD EPYC)."]}}